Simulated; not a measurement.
{"formula": "CuGaO2", "space_group": "Pna2_1", "property": "infrared spectrum", "method": {"name": "r²SCAN, from the harmonic vibrations at Γ and the Born charges", "program": "dft", "known_error": "In our tests of r²SCAN on 200 measured infrared and Raman lines of 41 crystals, half of the frequencies were within 1.6% and nine in ten within 7%, soft ones worst, but no intensity was compared with a measurement."}, "notes": ["By symmetry, the optical modes are 12A2, seen in Raman spectra alone; and 11A1 + 11B1 + 11B2, seen in both Raman and infrared spectra.", "Only a few kinds of bond are examined in naming a mode's motion, so it may also stretch others.", "The lines are at their harmonic, transverse frequencies. Stability away from Γ wasn't calculated. Intensities are areas, averaged over directions and for a mole of the formula as it's written. A relative one has the largest as 100, and is null where symmetry forbids the line. Brackets give the direction of the field that is absorbed. Only the main shares of the kinetic energy are given.", "The remaining notes are on the crystal's structure and ground state.", "r²SCAN binds monovalent Cu in oxides too weakly against divalent Cu and the metal, by about 0.1 eV for each Cu atom in our test against measurement. So it makes Cu₂O unstable against CuO and Cu, though the real one is stable.", "r²SCAN puts Cu's and Ag's filled d levels too high, so such a compound's gap is typically 0.8 to 1.5 eV too narrow, and can close."], "values": {"infrared_active_lines": 33, "strongest_line_cm-1": 500, "its_intensity_km_per_mol": 313, "total_intensity_km_per_mol": 1866, "highest_polar_longitudinal_frequency_cm-1": 711, "lines": [{"frequency_cm-1": 46, "symmetry": "A2", "relative_intensity": null, "raman_active": true, "kinetic_energy": "Cu 86%"}, {"frequency_cm-1": 52, "symmetry": "B2 (∥ b)", "relative_intensity": 0, "raman_active": true, "kinetic_energy": "Cu 92%"}, {"frequency_cm-1": 54, "symmetry": "B1 (∥ a)", "relative_intensity": 1, "raman_active": true, "kinetic_energy": "Cu 83%"}, {"frequency_cm-1": 55, "symmetry": "A1 (∥ c)", "relative_intensity": 0, "raman_active": true, "kinetic_energy": "Cu 71%, Ga 19%"}, {"frequency_cm-1": 64, "symmetry": "A1 (∥ c)", "relative_intensity": 0, "raman_active": true, "kinetic_energy": "Cu 84%"}, {"frequency_cm-1": 68, "symmetry": "B1 (∥ a)", "relative_intensity": 0, "raman_active": true, "kinetic_energy": "Cu 66%, Ga 21%"}, {"frequency_cm-1": 69, "symmetry": "A2", "relative_intensity": null, "raman_active": true, "kinetic_energy": "Cu 59%, Ga 29%"}, {"frequency_cm-1": 85, "symmetry": "B2 (∥ b)", "relative_intensity": 0, "raman_active": true, "kinetic_energy": "Cu 98%"}, {"frequency_cm-1": 86, "symmetry": "A2", "relative_intensity": null, "raman_active": true, "kinetic_energy": "Cu 81%"}, {"frequency_cm-1": 93, "symmetry": "A1 (∥ c)", "relative_intensity": 3, "raman_active": true, "kinetic_energy": "Ga 53%, Cu 33%"}, {"frequency_cm-1": 108, "symmetry": "B1 (∥ a)", "relative_intensity": 2, "raman_active": true, "kinetic_energy": "Cu 60%, Ga 27%"}, {"frequency_cm-1": 118, "symmetry": "A2", "relative_intensity": null, "raman_active": true, "kinetic_energy": "Ga 54%, Cu 31%, O 15%"}, {"frequency_cm-1": 124, "symmetry": "A1 (∥ c)", "relative_intensity": 3, "raman_active": true, "kinetic_energy": "Cu 42%, Ga 42%, O 16%"}, {"frequency_cm-1": 152, "symmetry": "B2 (∥ b)", "relative_intensity": 1, "raman_active": true, "kinetic_energy": "Ga 46%, Cu 29%, O 26%"}, {"frequency_cm-1": 160, "symmetry": "A2", "relative_intensity": null, "raman_active": true, "kinetic_energy": "O 56%, Ga 40%"}, {"frequency_cm-1": 184, "symmetry": "B1 (∥ a)", "relative_intensity": 0, "raman_active": true, "kinetic_energy": "Ga 45%, O 39%, Cu 16%"}, {"frequency_cm-1": 189, "symmetry": "A1 (∥ c)", "relative_intensity": 5, "raman_active": true, "kinetic_energy": "O 68%, Ga 31%"}, {"frequency_cm-1": 195, "symmetry": "B2 (∥ b)", "relative_intensity": 0, "raman_active": true, "kinetic_energy": "O 51%, Ga 37%"}, {"frequency_cm-1": 201, "symmetry": "B1 (∥ a)", "relative_intensity": 48, "raman_active": true, "kinetic_energy": "O 62%, Ga 35%"}, {"frequency_cm-1": 226, "symmetry": "A2", "relative_intensity": null, "raman_active": true, "kinetic_energy": "Ga 49%, O 46%"}, {"frequency_cm-1": 234, "symmetry": "B2 (∥ b)", "relative_intensity": 0, "raman_active": true, "kinetic_energy": "Ga 60%, O 39%"}, {"frequency_cm-1": 236, "symmetry": "A1 (∥ c)", "relative_intensity": 34, "raman_active": true, "kinetic_energy": "O 67%, Ga 32%"}, {"frequency_cm-1": 291, "symmetry": "A2", "relative_intensity": null, "raman_active": true, "kinetic_energy": "O 61%, Ga 27%"}, {"frequency_cm-1": 300, "symmetry": "B1 (∥ a)", "relative_intensity": 33, "raman_active": true, "kinetic_energy": "Ga 57%, O 30%"}, {"frequency_cm-1": 320, "symmetry": "B2 (∥ b)", "relative_intensity": 4, "raman_active": true, "kinetic_energy": "O 49%, Ga 36%"}, {"frequency_cm-1": 324, "symmetry": "A2", "relative_intensity": null, "raman_active": true, "kinetic_energy": "O 43%, Ga 43%"}, {"frequency_cm-1": 330, "symmetry": "A1 (∥ c)", "relative_intensity": 38, "raman_active": true, "kinetic_energy": "O 43%, Ga 35%, Cu 22%", "motion": "stretches Cu–O"}, {"frequency_cm-1": 333, "symmetry": "B1 (∥ a)", "relative_intensity": 0, "raman_active": true, "kinetic_energy": "O 66%, Ga 18%, Cu 15%", "motion": "stretches Cu–O"}, {"frequency_cm-1": 342, "symmetry": "B2 (∥ b)", "relative_intensity": 2, "raman_active": true, "kinetic_energy": "O 54%, Ga 35%", "motion": "stretches Cu–O"}, {"frequency_cm-1": 463, "symmetry": "B1 (∥ a)", "relative_intensity": 44, "raman_active": true, "kinetic_energy": "O 84%", "motion": "stretches Cu–O and Ga–O"}, {"frequency_cm-1": 481, "symmetry": "A2", "relative_intensity": null, "raman_active": true, "kinetic_energy": "O 86%", "motion": "stretches Cu–O and Ga–O"}, {"frequency_cm-1": 494, "symmetry": "A1 (∥ c)", "relative_intensity": 10, "raman_active": true, "kinetic_energy": "O 85%", "motion": "stretches Cu–O and Ga–O"}, {"frequency_cm-1": 500, "symmetry": "B2 (∥ b)", "relative_intensity": 100, "raman_active": true, "kinetic_energy": "O 83%", "motion": "stretches Cu–O and Ga–O"}, {"frequency_cm-1": 500, "symmetry": "A1 (∥ c)", "relative_intensity": 46, "raman_active": true, "kinetic_energy": "O 90%", "motion": "stretches Cu–O and Ga–O"}, {"frequency_cm-1": 524, "symmetry": "B2 (∥ b)", "relative_intensity": 47, "raman_active": true, "kinetic_energy": "O 87%", "motion": "stretches Cu–O and Ga–O"}, {"frequency_cm-1": 539, "symmetry": "A2", "relative_intensity": null, "raman_active": true, "kinetic_energy": "O 85%", "motion": "stretches Cu–O and Ga–O"}, {"frequency_cm-1": 551, "symmetry": "B1 (∥ a)", "relative_intensity": 6, "raman_active": true, "kinetic_energy": "O 85%", "motion": "stretches Ga–O and Cu–O"}, {"frequency_cm-1": 646, "symmetry": "A1 (∥ c)", "relative_intensity": 0, "raman_active": true, "kinetic_energy": "O 89%", "motion": "stretches Ga–O"}, {"frequency_cm-1": 647, "symmetry": "B2 (∥ b)", "relative_intensity": 58, "raman_active": true, "kinetic_energy": "O 89%", "motion": "stretches Ga–O"}, {"frequency_cm-1": 647, "symmetry": "B1 (∥ a)", "relative_intensity": 41, "raman_active": true, "kinetic_energy": "O 89%", "motion": "stretches Ga–O"}, {"frequency_cm-1": 658, "symmetry": "A2", "relative_intensity": null, "raman_active": true, "kinetic_energy": "O 89%", "motion": "stretches Ga–O"}, {"frequency_cm-1": 665, "symmetry": "A1 (∥ c)", "relative_intensity": 48, "raman_active": true, "kinetic_energy": "O 90%", "motion": "stretches Ga–O"}, {"frequency_cm-1": 692, "symmetry": "A2", "relative_intensity": null, "raman_active": true, "kinetic_energy": "O 94%", "motion": "stretches Ga–O"}, {"frequency_cm-1": 696, "symmetry": "B1 (∥ a)", "relative_intensity": 19, "raman_active": true, "kinetic_energy": "O 93%", "motion": "stretches Ga–O"}, {"frequency_cm-1": 702, "symmetry": "B2 (∥ b)", "relative_intensity": 0, "raman_active": true, "kinetic_energy": "O 100%", "motion": "stretches Ga–O"}]}, "structure": {"cell": {"a": 5.5, "b": 6.618, "c": 5.236}, "sites": [["Cu", "4a", 0.0133, 0.1201, 0], ["Ga", "4a", 0.0799, 0.6229, -0.0384], ["O", "4a", 0.0584, 0.6032, 0.6083], ["O", "4a", 0.1001, 0.1548, 0.5669]], "relaxed_in": "r²SCAN", "starting_structure": "a calculated one from the Materials Project"}, "ground_state": {"method": "r²SCAN", "program": "dft", "energy_above_hull_meV_per_atom": 174, "magnetic_order": "none"}, "notes_on_the_results": {"notes": ["The Born charges, as means over directions and each element's atoms, are 0.98 for Cu, 2.96 for Ga and −1.97 for O. A line's dipole needn't follow from the mean Born charges, since their principal values run from 0.73 to 1.24 for Cu and from −2.37 to −1.64 for O.", "The remaining notes are on the crystal's structure and ground state.", "The crystal lies 174 meV per atom above another structure of this formula, one from the Materials Project in space group R-3m."]}, "run_times": {"this_property": ["r²SCAN DFPT Γ-point phonons, permittivity and Born charges with their ground state (16 atoms, 200 k-points, further k-points of its own for the field's response): 18 min on 4 vCPUs (Intel Xeon Platinum 8488C)."]}}